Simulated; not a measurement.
{"fragment": "MoOCl4", "formula": "MoOCl4", "covered_by": "C2H5*, 4 in the cell, or 3.6 a nm²", "face": "Mo(110)", "about": "Part of a network of reactions for the thermal atomic layer deposition of Mo on itself. The slab was cut from the crystal at rev-vdW-DF2's lattice (a = 3.149 Å), and is 6.7 Å thick, with its lowest 50% of atoms held. In rev-vdW-DF2's tests of this slab with Cl, CO and an adatom, a finer k-mesh than the energies' moved an energy of adsorption by up to 0.03 eV (1.5%), a wider cell (where the site was the same) by 0.02 eV (0.8%), and more held layers by 0.02 eV (0.9%), where the percentages are of those energies' mean size. ", "method": "Plane-wave PAW DFT in our DFT code. rev-vdW-DF2 made the structures and vibrations, from starts that learned potentials proposed, and r²SCAN+rVV10, optB88-vdW and RPBE are single points on those structures. optB88-vdW is close kin to rev-vdW-DF2, so their agreement shows little. RPBE has no dispersion, so it binds large fragments too weakly, to the slab and to each other. A star marks what is adsorbed. Energies are electronic, with no zero-point energy unless they say so. PET-MAD ran with D3 dispersion. The slab is Mo64, with its lowest 32 atoms held, in a cell of 1.12 nm² by 25 Å, with a dipole correction. Its k-mesh is 2×2 shifted for structures and 3×3 for energies, which are extrapolated from a Gaussian smearing of 0.2 eV. Each energy had a search for lower electronic states. rev-vdW-DF2's also tested for a magnet, and the other methods have spin only where it found one. In a bond or a structure the slab's atoms are marked (s) and the layer's (l), and z is from the slab's highest atom under the layer alone. Atoms count as bonded within 1.22 times the sum of their covalent radii plus 0.1 Å, and hollows of different stacking aren't told apart. Wavenumbers are with the slab held still, so by the reduced mass the stretch of a bond to one of its atoms is too low, by up to about half where that atom is much the lighter. The layer is held still too, so the stretch of a heavy atom's bond to one of its light atoms can be several times too low. The layer's copies are spectators, and whatever the equation names is added to them. Every structure has that same count, which stay whole on the slab but are arranged anew, and its energy is taken against the layer alone, as its own search arranged it, which needn't be the lowest way. What is added can squeeze the spectators into the rest of a small cell, which can cost more than on a wide face at this coverage. Only a metal atom that is added, bare or in a complex, may bond to spectators, and not if one of its ligands is their like. Any other bond to one counts as another species, and so as another step. Whether such a layer would form, or last at a process's temperature, isn't tested here.", "the_layer_alone_in_rev-vdW-DF2": {"copies_by_their_bonds": {"C to 1 Mo; C to 3 Mo; H to 1 Mo (×3)": 4}}, "known_errors": ["Against 9 binding energies of H, O and small molecules on Ru, Rh and Ir, derived from measurements, the mean absolute error was 0.33 eV (29% of the mean size) in rev-vdW-DF2, 0.49 (43%) in r²SCAN+rVV10, 0.33 (29%) in optB88-vdW and 0.29 (25%) in RPBE. In rev-vdW-DF2, all of them were too strong. RPBE's error is mostly that of NH₃ and two alkanes, which it binds too weakly or not at all. In rev-vdW-DF2, 7 differences between them of over 0.2 eV (0.61 on average) were 25% off, and 100% had the right sign. So rev-vdW-DF2 missed our pass mark (0.2 eV and 25%, with differences under 50% off and 85% right in sign). Trends between faces are barely tested. No measured case had a halogen, a precursor or a large ligand, or was on Mo or a compound.", "In all 26 whole reactions that were checked against tabulated enthalpies (of metal halides, carbonyls and RuO₄), all four methods put the way from the gaseous precursor to the film too far uphill, by a mean 1.6 to 1.9 eV a molecule (47% to 57% of the mean size). Their spread doesn't show this error, and how it's shared among the steps is unknown.", "That check is of clean faces. Among spectators only two values were checked, water's binding among O on Ru and CO's barrier to burning among O on Rh (with 0.44 of a layer, against the measured 0.5), and the mean absolute error was 0.18 eV (20% of the mean size) in rev-vdW-DF2, 0.33 (37%) in r²SCAN+rVV10, 0.18 (21%) in optB88-vdW and 0.27 (30%) in RPBE. These are too few for a pass.", "A lower arrangement may exist. A fragment that is no step's reactant has seldom had such a start.", "Of 161 random states and tops on covered faces, a search twice as long from another seed found one lower by over 0.1 eV for 29 (18%), by 1.12 eV at most, and only a higher one for 25. It found one for 1 of the 2 that had none.", "In 14 random cases with no spin in the narrower cells, VASP's r²SCAN+rVV10 gave the saddles' heights over their two ends within 0.008 eV of this program's on average (1.0% of their mean size), and 0.04 eV at worst."], "search": "The learned potential PET-MAD relaxed 56 starts, and then 32 changes to the lowest. The starts brought the free molecule down onto the layer or into a hole in it, or took its poses from the clean face, so a lower form may lie behind a barrier. One more had DFT's state on the clean face, held while the spectators settled. Some were set aside, as it broke up (9 starts). Another learned potential relaxed the lowest again. DFT relaxed 5 of the proposed structures.", "reaction": "MoOCl4(g) → MoOCl4*", "its_energy_eV": {"covered": {"rev-vdW-DF2": -5.61, "r²SCAN+rVV10": -6.23, "optB88-vdW": -5.72, "RPBE": -2.85, "range": "3.38 eV, 66% of their mean size (0.62 eV without RPBE)", "signs": "agree"}, "clean": {"rev-vdW-DF2": -6.07, "r²SCAN+rVV10": -6.79, "optB88-vdW": -5.98, "RPBE": -3.88}}, "rise_from_the_clean_face_eV": {"rev-vdW-DF2": 0.46, "r²SCAN+rVV10": 0.57, "optB88-vdW": 0.27, "RPBE": 1.03, "range": "0.76 eV, 130% of their mean size (0.30 eV without RPBE)", "signs": "agree"}, "entrance": "PET-MAD pressed the molecule through the layer onto the slab and lifted it off in several ways, and DFT relaxed only the highest point of the lowest one or two, with the height of its centre held and springs that keep its bonds from stretching far, which can raise it. A point whose layer then moved by over 0.8 Å is passed over, so the easiest way in may be lower. It lay 5.0 Å from the slab, and at -1.21 eV against the free molecule in rev-vdW-DF2. So no clear barrier over the gas was seen, but the potential may hide one further in.", "in_rev-vdW-DF2": {"bonded": "Mo to 4 Mo; Cl to 1 Mo (×2); Cl to 2 Mo; O to 3 Mo", "bonded_on_the_clean_face": "Mo to 4 Mo; Cl to 3 Mo (×2); Cl to 2 Mo; O to 3 Mo", "bonds_to_the_slab_Å": {"Mo1–Mo(s)": [2.51, 2.82, 2.94, 2.96], "Cl2–Mo(s)": [2.5], "Cl3–Mo(s)": [2.56, 2.75], "Cl4–Mo(s)": [2.55], "O6–Mo(s)": [2.08, 2.11, 2.12]}, "own_bonds_Å": {"Mo1–Cl2": 2.44, "Mo1–Cl3": 2.59, "Mo1–Cl4": 2.44, "Mo1–Cl5": 2.4, "Mo1–O6": 2.14}, "bader_charge_e": -2.33, "bader_charges_e": {"Mo1": 1.1, "Cl2": -0.57, "Cl3": -0.58, "Cl4": -0.58, "Cl5": -0.59, "O6": -1.1}, "work_function_eV": {"the_layer_alone": 3.19, "with_it": 4.55}, "wavenumbers_cm-1": "57 73 94 109 130 140 151 180 185 203 205 214 271 289 314 395 442 500", "to_the_nearest_spectators_Å": ["Cl2–H(l) 2.52", "Cl2–H(l) 2.54", "Cl4–H(l) 2.71"], "structure_Å": "Mo1 0.00 0.00 1.97; Cl2 1.98 1.39 2.34; Cl3 -2.28 -1.22 2.13; Cl4 -1.17 2.06 2.51; Cl5 0.36 -0.81 4.20; O6 0.47 -1.95 1.23; Mo(s) 1.97 -1.03 0.05; Mo(s) 1.18 1.60 -0.03; Mo(s) -0.78 -1.06 -0.17; Mo(s) -1.53 1.62 0.02; Mo(s) -3.46 -1.00 -0.13; Mo(s) 0.19 -3.69 0.07; H(l) 3.02 3.66 1.96; H(l) 4.42 2.05 2.04; H(l) -2.45 4.40 2.03"}, "doubts": ["Some of these results are doubtful; see the notes after them."], "notes_on_the_results": {"doubts": ["In rev-vdW-DF2 1 of 5 starts of MoOCl4* didn't stay as they were. The lowest of those became MoCl4* + O*, 0.28 eV above the given state, which may be short-lived.", "On PET-MAD 9 of 56 starts of MoOCl4* broke up, so it may split where it reaches the slab, as most of those starts put it in a ready hole in the layer. Its state is only the lowest that stayed whole.", "In rev-vdW-DF2 2 of 4 starts of MoOCl4* on the clean face didn't stay as they were. The lowest of those became MoOCl2* + 2 Cl*, 1.17 eV below the given state, which may be short-lived.", "On PET-MAD 63 of 64 starts of MoOCl4* on the clean face broke up, so it may split as it lands. Its state is only the lowest that stayed whole."]}, "run_times": ["a search for a fragment's layers with the learned potential PET-MAD (141 atoms): 2,968 s on 16 vCPUs (AMD EPYC).", "anneals by molecular dynamics, and relaxations with a learned potential, and not DFT (92 atoms): 131 s on one shared H100.", "relaxations with a learned potential, and not DFT, 2 runs (92 to 98 atoms): 2 s each on one shared H100.", "rev-vdW-DF2 relaxation of a slab in our DFT code, 10 runs (92 to 98 atoms): 65 to 423 s each on 16 vCPUs (AMD EPYC, Intel Xeon).", "rev-vdW-DF2 single point on a slab in our DFT code, with a search for lower electronic states, 6 runs (92 to 98 atoms): 41 to 580 s each on 16 vCPUs (AMD EPYC, Intel Xeon).", "a search for a fragment's poses with the learned potential PET-MAD (70 atoms): 375 s on 16 vCPUs (AMD EPYC).", "a search for a fragment's poses among spectators with the learned potential PET-MAD (98 atoms): 1,180 s on 16 vCPUs (AMD EPYC).", "a search for spectators' places around a held fragment with the learned potential PET-MAD (98 atoms): 167 s on 16 vCPUs (Intel Xeon).", "r²SCAN+rVV10 single point on a slab in our DFT code, with a search for lower electronic states, 4 runs (92 to 98 atoms): 171 to 1,613 s each on 16 vCPUs (AMD EPYC, Intel Xeon).", "optB88-vdW single point on a slab in our DFT code, with a search for lower electronic states, 4 runs (92 to 98 atoms): 62 to 739 s each on 16 vCPUs (AMD EPYC, Intel Xeon).", "RPBE single point on a slab in our DFT code, with a search for lower electronic states, 4 runs (92 to 98 atoms): 38 to 539 s each on 16 vCPUs (AMD EPYC, Intel Xeon).", "rev-vdW-DF2 force constants of an adsorbate by finite differences in our DFT code (98 atoms): 494 s on 16 vCPUs (AMD EPYC).", "rev-vdW-DF2 relaxation with a molecule's height held in our DFT code, with the learned potential PET-MAD choosing the steps, 2 runs (98 atoms): 373 to 462 s each on 16 vCPUs (AMD EPYC)."]}